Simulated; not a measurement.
{"formula": "BaHf4(PO4)6", "space_group": "R-3", "property": "lattice thermal conductivity", "of": {"temperature_K": 600}, "method": {"name": "the phonons' Boltzmann equation with three-phonon, four-phonon and isotope scattering, and wave-like tunnelling between branches, on forces from r²SCAN", "program": "The DFT code, phono3py 4.13 and FourPhonon 1.3, with our own scripts for the force constants", "known_error": "In our tests near 300 K, some in PBEsol, crystals that were too anharmonic for this method or had imaginary modes came out at 0.3 to 4 times the measured value."}, "notes": ["The crystal is taken as perfectly ordered, and any mixing of its elements on one kind of site, as in a solid solution, would usually lower the conductivity, and greatly if their masses differ widely.", "Wavevectors q are in the reciprocal axes of the conventional cell.", "The values leave out spin–orbit coupling.", "The remaining notes are on the crystal's structure and ground state.", "The gap in r²SCAN is typically 20 to 30% too narrow, by our tests."], "caution": "Some of these results are doubtful; see the notes after them.", "structure": {"cell": {"a": 8.625, "c": 24.012}, "sites": [["Ba", "3a", 0, 0, 0], ["Hf", "6c", 0, 0, 0.1508], ["Hf", "6c", 0, 0, 0.3516], ["P", "18f", 0.0037, 0.288, 0.7486], ["O", "18f", -0.0053, 0.8128, 0.9068], ["O", "18f", 0.0223, 0.8194, 0.1982], ["O", "18f", 0.0575, 0.2182, 0.3987], ["O", "18f", 0.0736, 0.2227, 0.7004]], "relaxed_in": "r²SCAN", "starting_structure": "a guess, made by putting other elements into another crystal's structure, and relaxing or resizing it with learned potentials"}, "values": {"conductivity_W_per_m_K": null}, "ground_state": {"method": "r²SCAN", "program": "dft", "energy_above_hull_meV_per_atom": 0, "magnetic_order": "none"}, "notes_on_the_results": {"notes": ["The conductivity isn't settled, since the calculation gives its phonons a mean width of 10.0% of their frequencies, which is too wide for the method, whose limit is 8%. That width may be the method's error, since the crystal has stiff bonds, with phonons up to 1247 cm⁻¹, and where such bonds swing, as in a molecular ion, this method can overstate four-phonon scattering. Without four-phonon scattering, whose calculated rates are unsure once they are so high, the mean width would be 4.7%. The fitted force constants give no imaginary phonon.", "The solution itself came to 0.81 W/(m K), as a mean over directions. That and the figures below may be far off, and count as no values. In our tests, crystals that were too anharmonic mostly came out at 0.4 to 0.9 times their measured conductivities, but CuI at 4 times. The force constants were fitted to the forces in 48 randomly displaced supercells, with Born charges found by perturbation theory with r²SCAN.", "By direction, the solution came to 0.81 W/(m K) in the plane of a and b, and 0.82 along c.", "The heat capacity is 2.43 MJ/(m³ K). In displacements as large as classical thermal motion's, the cubic forces are 17% of the harmonic ones. The strongest bonds set that figure, which says little of a loosely held atom. Over all the modes, most of which carry little heat, the phonons' widths are on average 10.0% of their frequencies, and would be 4.7% without four-phonon scattering. Four-phonon collisions make 45% of the scattering of those that carry the heat.", "Half of the heat is carried by phonons below 63 cm⁻¹, and nine tenths below 357, in a spectrum that reaches 1247 and whose widest gap runs from 652 to 994. Half is carried by free paths of over 1.0 nm, in modes that hold 1.9% of the heat capacity. Half is carried by phonons that are faster than 2.0 km/s, and half by those that live longer than 0.59 ps. These medians follow whichever modes still carry the heat, so more scattering can raise them.", "By frequency, in steps of 100 cm⁻¹ from zero, the shares of the heat are 66, 15, 6, 7, 1 and 2%, with 4% above 600. By branch, counted from the lowest at each wavevector, the first 6 carry 13, 13, 13, 7, 9 and 1%, and the other 99 together 44%.", "These are the 8 modes with the largest shares of the heat on this mesh of 225 wavevectors, each with its number of equivalent wavevectors, its frequency, speed and lifetime, and their joint share: branch 1 at q = (1/5, 0, 0), ×6, 26 cm⁻¹, 2.4 km/s, 5.2 ps, 5.7%; branch 2 at q = (1/5, 0, 0), ×6, 33 cm⁻¹, 3.9 km/s, 1.3 ps, 4.1%; branch 2 at q = (0, 1/5, 1/3), ×6, 27 cm⁻¹, 2.7 km/s, 3.3 ps, 3.9%; branch 2 at q = (0, 0, 1/3), ×2, 17 cm⁻¹, 3.4 km/s, 6.6 ps, 2.5%; branch 1 at q = (0, 0, 1/3), ×2, 17 cm⁻¹, 3.4 km/s, 6.6 ps, 2.5%; branch 3 at q = (0, 0, 1/3), ×2, 28 cm⁻¹, 5.8 km/s, 2.4 ps, 2.4%; branch 5 at q = (1/5, 0, 1/3), ×6, 50 cm⁻¹, 4.4 km/s, 0.72 ps, 2.3%; branch 1 at q = (0, 1/5, 1/3), ×6, 26 cm⁻¹, 2.1 km/s, 3.0 ps, 2.2%. The modes nearest Γ also stand for the longer waves that the mesh misses, so their shares, and those of the lowest frequencies, depend on the mesh. The four-phonon rates are sampled at random, so the lifetime and share of a mode that is scattered mostly that way can be far off.", "It would be 36% higher without four-phonon scattering, the same with one isotope of each element, and the same by relaxation times. Tunnelling between modes gives 72% of it, or 0.59 W/(m K), which is left out of the shares of the heat above. Our own correction for the longest sound waves, which phono3py's mesh samples poorly, gives 3% of the conductivity. In grains of 100 nm, whose walls scatter every phonon, it is 0.81 W/(m K), or 100% as much. That includes 0.59 W/(m K) of tunnelling, which was calculated again with the walls' scattering added to the modes' widths. Of the heat in those grains, tunnelling aside, half is carried below 66 cm⁻¹ and nine tenths below 359, and the lowest three branches carry 37%. Tunnelling isn't calculated again for the mean values without four-phonon scattering and with one isotope of each element, but is held at 0.59 W/(m K).", "By the fitted force constants, the lowest optical mode at Γ is 41 cm⁻¹, moving the atoms mostly perpendicular to c, with 79% of its kinetic energy on Ba and 12% on O; and the lowest mode of the waves that double the cell, at q = (0, 0, 3/2), is 24 cm⁻¹, moving the atoms mostly perpendicular to c, with 80% of its kinetic energy on Ba and 12% on O. Under 40 cm⁻¹ the fit can be off by tens of cm⁻¹, and can hide a weak instability. A mode can be low because its atoms are heavy, so these shares needn't show which atom is held most loosely.", "At 600 K its phonons are strongly damped. Heat then also shifts their frequencies, which is left out, and can change the value by a third or more. The widths and the four-phonon share may be too high, and the conductivity too low, since the crystal has stiff bonds, with phonons up to 1247 cm⁻¹, and where such bonds swing, as in a molecular ion, this method can overstate four-phonon scattering.", "A separate calculation of its harmonic spectrum, by frozen waves, found no imaginary mode at its own wavevectors."]}, "run_times": {"this_property": ["Drawing of randomly displaced supercells: 5 s on 4 vCPUs (AMD EPYC).", "r²SCAN single point, 52 runs: from 10 s (105 atoms, 2 k-points) to 56 s (175 atoms, 4 k-points) on 16 vCPUs (AMD EPYC), summing to 21 min.", "r²SCAN DFPT permittivity and Born charges with their ground state (35 atoms, 25 k-points, further k-points of its own for the field's response): 33 s on 16 vCPUs (AMD EPYC).", "phono3py and FourPhonon, phonon Boltzmann transport with three-phonon scattering and randomly sampled four-phonon processes, after a fit of force constants to given forces (35 atoms, 225 three-phonon q-points): 18 min on 16 vCPUs (AMD EPYC).", "Together these used 10 vCPU-hours."]}}